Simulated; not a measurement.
{"material": "amorphous SiO₂/largely crystalline HfO₂ with an oxide layer of 50% Ce and 50% Y", "family": "dipole layers between amorphous silica and largely crystalline hafnia", "design": {"dopant": "Y", "codopant": "Ce", "share": 50}, "added_cations_1e14_per_cm2": {"Ce": 3.63, "Y": 3.63}, "method": "Learned potentials made this structure. NEP89 quenched the two films, and PET-MAD relaxed them, and then, with every mass set to 25 u, melted the middle of the stack at 5000 K, held it at 3200 K for 4.5 ps, cooled it to 1400 K in 9 ps and then to 100 K, and relaxed it. r²SCAN in our DFT code at 500 eV (PAW, Γ point, dipole correction) then relaxed it for up to 12 steps, towards 0.12 eV/Å. Atoms tagged 0 stayed where the potentials put them, and those tagged 2 moved as one body. The undoped stacks' and crystalline oxides' values were calculated beforehand in our DFT code, with the same PAW files. A threshold shift is the vacuum step of a blank, which is the same stack with a layer of HfO₂, less this stack's.", "check_against_measurements": {"summary": "This method missed its check against measured shifts twice. At first, against the stack with no layer, only three of La, Al, Y, Mg and Sc had the right sign, where four were asked. The blank was brought in after that, and Ti, Ta, Sr and three lanthanides were tried, the last with Y standing in for them in the melt. Differences between layers were then 0.32 V off (root mean square), where 0.25 was allowed and predicting no change gives 0.44. Against the blank, ten of the 11 shifts were too negative, and two of the three measured as positive weren't reproduced. The most negative shift was about twice the largest reported for it, and for the four new elements with negative measured shifts, differences were no better than predicting none. So the check supports a large change's direction, and not its size. Most measured doses are unknown, and two values are inferred from abstracts. The other elements, and the gap, thickness and energy, are unchecked.", "properties": {"threshold shift": {"bar": "missed, with differences between layers 0.32 V off, where 0.25 was allowed and predicting no change gives 0.44, and two of three measured positive shifts not reproduced", "least_change_taken_as_resolved": "0.75 V"}}}, "limits": "There is no silicon channel, gate metal or fixed charge, and the layer was put at the interface by hand. The potentials have no explicit long-range electrostatics. PET-MAD's energies favour large dipoles more than r²SCAN's do, so it probably exaggerates differences between layers. The slab's free faces can set its gap. The melt's height is fixed by an assumed volume for each oxide, which the added thickness mostly repeats.", "zero_of_the_shifts": "The blank only adds HfO₂ to HfO₂, which should shift nothing, yet its vacuum step lies 0.26 ± 0.05 V from that of the stack with no layer, for an unknown cause. So the zero of these shifts is unsure by about that much, and those from the blank were mostly more negative than the measured ones.", "cells": 125, "threshold_shift_V": {"mean": -0.413, "standard_error": 0.062}, "added_thickness_angstrom": {"mean": 2.818, "standard_error": 0.022}, "slab_gap_r2SCAN_plus_HSE06_opening_eV": {"mean": 2.66, "standard_error": 0.066}, "energy_per_cation_from_crystalline_oxide_eV": {"mean": 0.248, "standard_error": 0.03}, "single_cells_shifts_V": [-0.24, -1.5, -0.27, -0.79, -0.41, 0.11, -0.37, -1.47, -0.14, -0.08, -0.1, -0.08, -0.46, -0.55, 0.86, -0.61, -0.76, -0.38, 0.11, 0.09, -0.34, 0.54, -0.41, -1.51, -0.87, -1.32, -1.22, -0.54, -0.76, -0.62, -0.09, -1.61, 0.54, 0.4, 0.64, -0.74, -0.13, -0.59, 0.03, -0.96, 0.74, -0.64, 0.0, -0.12, 1.02, 0.14, -0.02, -0.4, 0.42, -0.41, -1.0, -2.06, -0.15, 0.26, -0.19, -0.23, -0.16, 0.57, -0.92, 0.36, 0.63, 0.37, -0.42, -1.76, -0.93, 0.91, -1.05, 0.59, -1.09, -1.36, 0.19, 0.31, 0.43, -1.37, -0.04, -0.47, -0.72, -1.3, -1.82, 0.49, -0.17, -0.83, -1.34, -1.36, 0.2, -0.52, -0.71, -1.23, -1.5, 1.05, 0.34, -0.18, -0.76, -1.82, -1.21, -0.37, -0.47, -0.25, -0.09, -1.35, -1.28, -0.19, -0.39, -0.46, 0.16, -0.59, 0.11, -0.99, -0.92, -0.33, -1.7, 0.01, 0.58, 0.0, -0.97, 0.0, -0.19, -0.71, -0.11, 0.62, -0.43, -1.27, -0.57, -0.41, -1.3], "report": "Means over 125 cells, each ± its standard error. Learned potentials melted, quenched and relaxed them, and r²SCAN relaxed their middles further.\nLeft out: 3 because the gap was under 0.2 eV.\nThreshold shift from the blank: −0.41 ± 0.06 V. Single cells scatter by 0.69 V, with quartiles of −0.92, −0.39 and +0.01 V.\nThat is a dipole of −0.15 ± 0.02 D for each added cation, counted positive where the hafnia's side is positive.\nFrom the stack with no layer, the shift would be −0.15 ± 0.07 V. The check against measurements didn't settle which zero is better.\nFormal ionic charges on the same atoms, with no electronic screening, would give −1.27 ± 0.34 V from the blank.\nIn 4 of the cells, HSE06 at fixed atoms moves the shift by −0.06 ± 0.01 V. That isn't included.\nNo measured shift was compared for Ce.\nMeasured with Y alone, in other stacks: −0.14 V for 0.1 nm of its oxide, and −0.22 V for 0.7 nm (Zheng et al., IEEE Transactions on Electron Devices, 2022).\nCe: effective coordination number 4.8, with Ce–O bonds of 2.22 Å. Of its oxygens, 38% also bind Si and 55% Hf. Its depths have a standard deviation of 2.3 Å.\nY: effective coordination number 5.3, with Y–O bonds of 2.26 Å. Of its oxygens, 44% also bind Si and 55% Hf. Its depths have a standard deviation of 2.0 Å.\nAgainst the stack with no layer, Si–O–Si bridges change by −3.0 ± 0.2 a cell, and oxygens on just one Si by +6.3 ± 0.4. Against the blank, whose HfO₂ itself opens about two bridges, they change by −1.0 ± 0.2 and +2.2 ± 0.4.\nThickness added to the stack with no layer: +2.82 ± 0.02 Å. The melt was held 2.86 Å taller, by an assumed 39.4 Å³ for each added cation with its oxygen, so this thickness mostly repeats an input.\nGap of the whole slab: 2.66 ± 0.07 eV, against 5.09 in the blank. It is r²SCAN's mean of 1.26 eV, plus the 1.40 eV that HSE06 adds in 4 of the cells.\nIn r²SCAN the highest filled state lies 94% on O, with 34% in the two unmelted outer layers. In r²SCAN the lowest empty state lies 96% on Ce, with 0% in the two unmelted outer layers. A state's shares are as our DFT code divides it among the atoms, and another division would give other shares.\nEnergy to take in a cation from CeO₂ (space group 225, relaxed in r²SCAN in VASP) and Y₂O₃ (space group 206, relaxed in r²SCAN in VASP): +0.25 ± 0.03 eV. It includes what the fast quench leaves in the glass.\nr²SCAN's root mean square force on the melted atoms was 0.24 eV/Å before it relaxed them. The largest force left in a cell has a median of 0.10 eV/Å, and is at most 1.98.", "run_times": ["melt and quench of 2 cells with the learned potential PET-MAD, 64 runs (166 atoms): 2,122 to 6,489 s each on 4 vCPUs (AMD EPYC, Intel Xeon).", "r²SCAN relaxation in our DFT code, 128 runs (166 atoms): 437 to 18,633 s each on 16 vCPUs (AMD EPYC, Intel Xeon).", "HSE06 single point in our DFT code, 4 runs (166 atoms): 492 to 839 s each on 16 vCPUs (AMD EPYC)."]}